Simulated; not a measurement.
{"subject": "Diffusion of one W adatom on Cu(100) with Mo in a quarter of its top layer", "series": ["Adatoms on Cu(100) with Mo in a quarter of its top layer, in which the adatom changes", "W adatoms on Cu(100), with a solute in a quarter of its top layer, in which the solute changes"], "substrate": "The cell has Cu₇₆Mo₄ and one adatom, in 10.08 × 10.08 Å at 90°, and is 22.6 Å high. It was cut from the fcc crystal (a = 3.564 Å in PBEsol), with close-packed rows along x, and its lowest 32 atoms are held. The added element's arrangement is a chosen model, p(2×2), and wasn't compared with others, such as mixed, clustered or misfitted ones. In PBEsol the slab's moments of over 0.3 μB are of both signs. The clean slab was relaxed in each semilocal method, also from one random shake, which found nothing lower by over 0.02 eV. No other reconstruction was tried, whatever the real face does.", "method": {"PBEsol": "Plane-wave PAW in the DFT code, with a cutoff of 420 eV (the middle of a smooth one), 3 × 3 k-points centred on Γ, Gaussian smearing of 0.15 eV extrapolated to zero, and a dipole correction. Spin is collinear, with a free moment. Each site and saddle is converged to 0.03 eV/Å on DFT's own forces, and each saddle's DFT curvature along its path is negative or nearly zero, unless a doubt says otherwise. Forces had an SCF tolerance of 1e-6 eV an atom, which is looser than the default. Each energy had the default, and the program's search for lower electronic states. In a magnetic slab that search keeps the order of the slab's moments.", "r²SCAN+rVV10": "Converged in the same way at its own lattice constant (-0.1%), with a cutoff of 450 eV. PBEsol's points didn't give its barriers, so it had a search of its own, from those paths.", "RPBE": "Converged in the same way at its own lattice constant (+3.1%), with a cutoff of 420 eV. PBEsol's points didn't give its barriers, so it had a search of its own, from those paths.", "search": "The learned potential PET-MAD-S v1.6.0, corrected to this case's 62 PBEsol points, proposed the structures. From 15 unlike places it found 3 sites and traced 5 paths between sites, and 6 exchanges with one surface atom, of which DFT followed the lowest if it came within about 0.6 eV of the hops. Every energy here is DFT's, but which sites a saddle joins, and the stability of each point in other directions, rest on that corrected potential.", "left_out": "The energies have no zero-point or thermal part, and no spin–orbit coupling. The cell is neutral, and the surface has no defects but those named."}, "known_errors": ["No measurement on a strained, capped, alloyed or partly covered metal was compared. Against 87 measured barriers on flat faces, mostly of metals, r²SCAN+rVV10's median error is 26% (0.08 eV), more often too high than too low, which misses our mark of 20%. Between cases that share an adatom or a substrate and differ by over 0.1 eV, it has the right order in 169 of 186 pairs, with a mean error of 47% of the mean difference. The measurements have errors too, and those of different laboratories sometimes differ severalfold. On the 67 that all three have, the median errors are 25% in r²SCAN+rVV10, 26% in PBEsol and 19% in RPBE.", "Against 26 measured adsorption energies of metal atoms, nearly all on metals, r²SCAN+rVV10's median error is 26% (0.53 eV; always guessing the measured median gives 15%), and it binds too strongly in 21. That misses our mark of 10%.", "A harder search from other starts, begun on another potential, was made for 24 random cases of this sort. It changed none of 31 barriers by over 0.03 eV, and 2 more had a value in only one of the searches. Rearranged structures are only met by chance, and it met one over 0.1 eV below the usual search's lowest in 1 of those cases. In one its lowest site was 1.6 eV (20%) higher.", "In 15 random cases on flat metals, two more layers with a finer k-mesh and more vacuum changed barriers by a mean of 0.01 eV (2% of their mean size) and at most 0.03 eV, and adsorption energies by a mean of 0.04 eV (1% or less of their mean size) and at most 0.14 eV. In 1 case the larger cell gave no barrier. In one more the two cells' lowest sites were unlike structures, 2.8 eV apart.", "In 11 random cases on flat metals, a wider cell changed barriers by a mean of 0.01 eV (3% of their mean size) and at most 0.07 eV, and adsorption energies by a mean of 0.04 eV (1% of their mean size) and at most 0.11 eV. In one more the two cells' lowest sites were unlike structures, 1.1 eV apart."], "meanings": "An adsorption energy is from the clean slab and the free atom, and is negative where the atom binds. A barrier for hopping is the highest saddle on the lowest route that was found from the adatom's lowest site to a copy of it, less that site's energy. A structure counts as rearranged, and not as a site, if an atom of the slab has left its place, or if the adatom lies over 2 Å below where it would touch the slab from above (by covalent radii).", "doubts": ["Some of these results are doubtful; see the notes after them."], "energies_eV": {"barrier for hopping, in the easiest direction": {"PBEsol": 0.824, "r²SCAN+rVV10": 0.726, "RPBE": 0.828}, "adsorption energy": {"PBEsol": -6.8, "r²SCAN+rVV10": -5.562, "RPBE": -5.362}, "energy after an exchange, from the adatom's lowest site": {"PBEsol": -1.491}}, "not_found": ["The barrier for exchange with a surface atom isn't given in PBEsol, as its top has an endless row of the surface halfway slid, which only so small a cell allows.", "The barrier for exchange with a surface atom isn't given in r²SCAN+rVV10, as its top has an endless row of the surface halfway slid, which only so small a cell allows.", "The barrier for exchange with a surface atom isn't given in RPBE, as its top has an endless row of the surface halfway slid, which only so small a cell allows.", "The adsorption energy in the rearranged structure isn't given in PBEsol, as a structure that it uses has a whole endless row of the surface slid along, which only so small a cell allows."], "agreement_between_methods": ["The barrier for hopping spans 0.102 eV among these 3 methods, or 13% of their mean size.", "The adsorption energy spans 1.438 eV among these 3 methods, or 24% of their mean size.", "They agree on the sign of each energy that more than one of them gives."], "rates_per_second": {"about": "At 25, 100, 250 and 400 °C, for crossing one copy of that saddle from the site that its barrier counts from, by transition-state theory with no tunnelling or recrossing. Every method takes PBEsol's prefactors, which treat the adatom alone, on a held slab, as a quantum harmonic oscillator. The prefactors haven't been checked against measurements, and an error of 0.1 eV in a barrier changes a rate 49-fold at 25 °C and 5.6-fold at 400 °C.", "hopping, in the easiest direction": {"prefactor": "3.7e12, 3.7e12, 3.7e12, 3.7e12 (from vibrations of 2.8, 3.1 and 5.7 THz at the site, and 2.7 and 5.0 THz across the saddle)", "PBEsol": "4.4e-2, 2.8e1, 4.3e4, 2.5e6", "r²SCAN+rVV10": "2.0e0, 5.8e2, 3.8e5, 1.4e7", "RPBE": "3.8e-2, 2.4e1, 3.9e4, 2.3e6", "fastest_over_slowest": "53, 24, 9.6, 5.8"}}, "routes_in_PBEsol": {"barrier for hopping, in the easiest direction": "Routes of this height span the whole plane. On the corrected potential one of them has 4 moves, of 1.8, 1.8, 1.8 and 1.8 Å, and advances by (5.0, -5.0) Å."}, "sites_and_saddles_in_PBEsol": {"lowest site": {"place": "a fourfold hollow", "nearest_neighbours_A": "1 Mo at 2.16", "height_over_the_clean_slab's_outermost_atom_A": 1.44, "most_displaced_atom_of_the_slab": "Mo, by 0.14 Å", "adatom's_Bader_charge_e": 0.21, "adatom's_Hirshfeld_moment_muB_along_the_top_layer's": -0.06, "change_in_the_work_function_eV": -0.28, "atoms_around_the_adatom_A": "W 0.00 0.00 0.00; Mo 1.21 1.20 -1.33; Cu -1.43 1.16 -1.60; Cu 1.16 -1.44 -1.60; Cu -1.43 -1.43 -1.54; Cu -0.10 -0.10 -3.36; Cu -0.11 2.41 -3.39; Cu 2.41 -0.11 -3.39"}, "saddle of the hop": {"energy_over_the_lowest_site_eV": 0.824, "nearest_neighbours_A": "1 Mo at 2.25, 1 Cu at 2.32", "height_over_the_clean_slab's_outermost_atom_A": 1.25, "most_displaced_atom_of_the_slab": "Cu, by 0.75 Å", "adatom's_Bader_charge_e": 0.14, "adatom's_Hirshfeld_moment_muB_along_the_top_layer's": -0.04, "change_in_the_work_function_eV": -0.23, "adatom's_rough_share_of_the_motion_along_the_path": 0.52, "atoms_around_the_adatom_A": "W 0.00 0.00 0.00; Mo 0.51 -1.86 -1.15; Cu 0.36 0.47 -2.24; Cu -2.10 0.78 -1.31; Mo 0.36 2.62 -1.14; Cu -2.02 -1.71 -1.27; Cu 2.61 0.56 -1.28; Cu -0.99 -0.89 -3.37; Cu 3.03 -1.94 -1.41; Cu 1.82 -0.87 -3.34; Cu -0.98 1.96 -3.31; Cu -2.10 3.28 -1.38"}, "saddle of the exchange, whose barrier isn't given": {"energy_over_the_lowest_site_eV": 0.327, "nearest_neighbours_A": "1 Mo at 2.17", "height_over_the_clean_slab's_outermost_atom_A": 1.37, "most_displaced_atom_of_the_slab": "Cu, by 0.71 Å", "adatom's_Bader_charge_e": 0.23, "adatom's_Hirshfeld_moment_muB_along_the_top_layer's": -0.01, "change_in_the_work_function_eV": -0.18, "adatom's_rough_share_of_the_motion_along_the_path": 0.09, "atoms_around_the_adatom_A": "W 0.00 0.00 0.00; Mo 0.90 1.55 -1.22; Cu 1.70 -1.07 -1.35; Cu -1.70 1.07 -1.45; Cu -1.29 -1.59 -1.41; Cu -0.17 0.07 -3.20; Mo 0.91 -3.43 -1.43; Cu -3.61 -0.92 -1.51; Cu 3.46 1.35 -1.58; Cu 2.32 0.19 -3.35; Cu -1.48 3.58 -1.43; Cu -0.19 -2.40 -3.42"}, "end of the exchange": {"energy_over_the_lowest_site_eV": -1.491, "nearest_neighbours_A": "1 Mo at 2.42, 1 Mo at 2.46, 1 Cu at 2.48, 1 Cu at 2.49, 1 Cu at 2.51, 1 Cu at 2.53", "height_over_the_clean_slab's_outermost_atom_A": -0.02, "most_displaced_atom_of_the_slab": "Cu, by 2.30 Å, with its neighbours 1 Cu at 2.35, 1 W at 2.48, 1 Cu at 2.48, 1 Mo at 2.77 Å", "adatom's_Bader_charge_e": 0.39, "adatom's_Hirshfeld_moment_muB_along_the_top_layer's": 0.0, "change_in_the_work_function_eV": -0.02, "atoms_around_the_adatom_A": "W 0.00 0.00 0.00; Mo 0.91 2.24 0.04; Mo 0.85 -2.31 0.09; Cu -1.19 -1.35 1.70; Cu -0.42 1.22 -2.13; Cu -0.42 -1.34 -2.08; Cu 2.52 -0.05 0.21; Cu -2.71 -0.04 0.24; Cu -1.61 2.28 -0.18; Cu -1.65 -2.57 -0.27; Cu 2.09 1.17 -1.96; Cu 2.07 -1.29 -1.95; Cu -2.92 1.15 -1.97; Cu -2.94 -1.31 -1.97; Cu 0.87 -0.07 -3.79; Cu -1.68 -0.08 -3.78; Cu 3.45 2.29 -0.18; Cu -0.37 3.69 -1.88; Cu 3.41 -2.41 -0.17"}, "other site 1": {"energy_over_the_lowest_site_eV": 0.0, "place": "a fourfold hollow", "nearest_neighbours_A": "1 Mo at 2.16", "height_over_the_clean_slab's_outermost_atom_A": 1.44, "most_displaced_atom_of_the_slab": "Mo, by 0.14 Å", "adatom's_Bader_charge_e": 0.21, "adatom's_Hirshfeld_moment_muB_along_the_top_layer's": -0.06, "change_in_the_work_function_eV": -0.28, "atoms_around_the_adatom_A": "W 0.00 0.00 0.00; Mo 1.20 1.20 -1.33; Cu 1.16 -1.44 -1.60; Cu -1.44 1.16 -1.60; Cu -1.44 -1.43 -1.54; Cu -0.10 -0.10 -3.36; Cu 2.41 -0.11 -3.39; Cu -0.11 2.41 -3.39"}, "other site 2": {"energy_over_the_lowest_site_eV": 0.736, "nearest_neighbours_A": "1 Cu at 2.35, 1 Mo at 2.43, 1 Mo at 2.44, 2 Cu at 2.66", "height_over_the_clean_slab's_outermost_atom_A": 1.26, "most_displaced_atom_of_the_slab": "Cu, by 0.84 Å", "adatom's_Bader_charge_e": 0.06, "adatom's_Hirshfeld_moment_muB_along_the_top_layer's": 0.0, "change_in_the_work_function_eV": -0.32, "atoms_around_the_adatom_A": "W 0.00 0.00 0.00; Cu 0.00 0.00 -2.35; Mo -2.14 0.00 -1.15; Mo 2.15 0.00 -1.15; Cu 0.00 -2.30 -1.34; Cu 0.00 2.30 -1.34; Cu 2.52 -2.51 -1.41; Cu 2.52 2.51 -1.41; Cu -2.53 -2.51 -1.41; Cu -2.53 2.51 -1.41; Cu -1.43 -1.39 -3.37; Cu -1.43 1.39 -3.37; Cu 1.43 -1.39 -3.37; Cu 1.43 1.40 -3.37"}, "rearranged structure": {"energy_over_the_lowest_site_eV": -1.335, "nearest_neighbours_A": "1 Mo at 2.36, 1 Mo at 2.40, 1 Cu at 2.61, 1 Cu at 2.63", "height_over_the_clean_slab's_outermost_atom_A": -0.05, "most_displaced_atom_of_the_slab": "Cu, by 2.55 Å, with its neighbours 1 Cu at 2.28, 1 Cu at 2.42, 2 Cu at 2.44, 1 Cu at 2.46, 1 Mo at 2.50, 1 Mo at 2.54, 1 Cu at 2.55, 1 Cu at 2.72 Å", "adatom's_Bader_charge_e": 0.23, "adatom's_Hirshfeld_moment_muB_along_the_top_layer's": 0.07, "change_in_the_work_function_eV": 0.05, "atoms_around_the_adatom_A": "W 0.00 0.00 0.00; Mo -0.13 -2.36 0.03; Mo -0.02 2.40 0.01; Cu 2.61 -0.02 -0.08; Cu -1.19 1.25 -1.99; Cu -1.23 -1.26 -1.97; Cu 1.32 -1.27 -1.91; Cu 1.35 1.24 -1.92; Cu -2.33 1.36 0.20; Cu -2.50 -1.18 0.26; Cu 2.55 -2.51 -0.13; Cu 2.62 2.47 -0.14; Cu 0.09 -0.02 -3.72"}}, "in_the_other_searches": {"r²SCAN+rVV10": {"lowest site": {"place": "a fourfold hollow", "nearest_neighbours_A": "1 Mo at 2.15", "size_of_the_adatom's_moment_muB": 0.26}, "saddle of the easiest hop": {"place": "a bridge", "nearest_neighbours_A": "1 Mo at 2.12, 1 Cu at 2.34", "size_of_the_adatom's_moment_muB": 0.25}}, "RPBE": {"lowest site": {"place": "0.2 Å from a fourfold hollow", "nearest_neighbours_A": "1 Mo at 2.17", "size_of_the_adatom's_moment_muB": 0.16}, "saddle of the easiest hop": {"nearest_neighbours_A": "1 Mo at 2.40, 1 Cu at 2.42, 1 Mo at 2.49", "size_of_the_adatom's_moment_muB": 0.32}}}, "clean_surface": {"work_function_eV": {"PBEsol": 4.53, "r²SCAN+rVV10": 4.48, "RPBE": 4.25}, "top_layer's_d_band_centre_from_the_Fermi_level_eV": {"PBEsol": {"Cu": -2.55, "Mo": -0.34}}, "largest_Hirshfeld_moment_of_an_atom_muB": {"PBEsol": 1.53, "r²SCAN+rVV10": 2.57, "RPBE": 2.37}}, "free_atom": {"moment_muB": {"PBEsol": 6.0, "r²SCAN+rVV10": 6.0, "RPBE": 6.0}, "note": "Each is that method's lowest state, while the real atom has 4 unpaired electrons (by ASE's table)."}, "notes_on_the_results": {"doubts": ["PBEsol converged on a lower saddle than the one given, which the search's last paths don't include, so it may have missed a lower route.", "r²SCAN+rVV10 converged on a lower minimum than the one given, which the search's last paths don't include, so it may have missed a lower site.", "RPBE converged on a lower saddle than the one given, which the search's last paths don't include, so it may have missed a lower route.", "RPBE converged on a lower minimum than the one given, which the search's last paths don't include, so it may have missed a lower site.", "The search met a structure in which the atom has gone beneath the surface, or displaced or reacted with its atoms, and which is 1.33 eV lower in PBEsol, 1.15 eV lower in r²SCAN+rVV10 and 1.08 eV lower in RPBE. So any barriers are those of a metastable adatom, and the barrier to that structure, which wasn't calculated, may be lower.", "At the rearranged structure an atom far from the adatom has moved by 1.2 Å, so its energy probably depends on the cell's size."]}, "run_times": ["r²SCAN+rVV10 relaxation of a bulk metal in the DFT code (1 atoms): 8 s on 8 vCPUs (AMD EPYC).", "r²SCAN+rVV10 relaxation of a clean slab (80 atoms): 1,113 s on 16 vCPUs (AMD EPYC).", "PBEsol relaxation of a bulk metal in the DFT code (1 atoms): 7 s on 8 vCPUs (AMD EPYC).", "PBEsol relaxation of a clean slab, 2 runs (80 atoms): 47 to 479 s each on 16 vCPUs (AMD EPYC).", "search for sites and paths on the learned potential PET-MAD-S v1.6.0 (81 atoms): 405 s on 8 vCPUs (Intel Xeon).", "PBEsol single points that steer the search in the DFT code, 10 runs (81 atoms): 18 to 38 s each on one H100.", "search for sites and paths on the learned potential PET-MAD-S v1.6.0, corrected to the DFT points so far, 21 runs (81 atoms): 374 to 2,101 s each on 8 vCPUs (AMD EPYC, Intel Xeon).", "PBEsol points that settle a minimum, and its search for lower states, in the DFT code, 6 runs (81 atoms): 53 to 86 s each on one H100.", "PBEsol points that settle a saddle, and its search for lower states, in the DFT code, 7 runs (81 atoms): 62 to 105 s each on one H100.", "PBEsol single point of a clean slab, with the search for lower states, in the DFT code (80 atoms): 799 s on 16 vCPUs (Intel Xeon).", "PBEsol states of a free atom in the DFT code (1 atoms): 13 s on 8 vCPUs (AMD EPYC).", "PBEsol single points for the adatom's vibrations in the DFT code, 2 runs (81 atoms): 31 to 36 s each on one H100.", "r²SCAN+rVV10 single point of a clean slab, with the search for lower states, in the DFT code (80 atoms): 1,355 s on 16 vCPUs (Intel Xeon).", "r²SCAN+rVV10 states of a free atom in the DFT code (1 atoms): 31 s on 8 vCPUs (AMD EPYC).", "r²SCAN+rVV10 points that settle a minimum, and its search for lower states, in the DFT code, 5 runs (81 atoms): 68 to 235 s each on one H100.", "r²SCAN+rVV10 points that settle a saddle, and its search for lower states, in the DFT code, 13 runs (81 atoms): 57 to 265 s each on one H100.", "r²SCAN+rVV10 single points that steer the search in the DFT code, 10 runs (81 atoms): 25 to 74 s each on one H100.", "RPBE relaxation of a bulk metal in the DFT code (1 atoms): 6 s on 8 vCPUs (AMD EPYC).", "RPBE relaxation of a clean slab, 2 runs (80 atoms): 101 to 709 s each on 16 vCPUs (AMD EPYC).", "RPBE single point of a clean slab, with the search for lower states, in the DFT code (80 atoms): 685 s on 16 vCPUs (AMD EPYC).", "RPBE states of a free atom in the DFT code (1 atoms): 13 s on 8 vCPUs (AMD EPYC).", "RPBE points that settle a minimum, and its search for lower states, in the DFT code, 8 runs (81 atoms): 55 to 141 s each on one H100.", "RPBE points that settle a saddle, and its search for lower states, in the DFT code, 11 runs (81 atoms): 57 to 157 s each on one H100.", "RPBE single points that steer the search in the DFT code, 11 runs (81 atoms): 19 to 49 s each on one H100."]}